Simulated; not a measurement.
{"formula": "ZrTiO4", "space_group": "P2/c", "property": "point defect", "of": {"defect": "O vacancy", "site": ["O", "4g", 0.239, 0.0776, 0.5915]}, "method": {"name": "HSE06 supercell at one k-point, with the atoms held where r²SCAN left them after a search in PBEsol, and corrected for its size", "program": "VASP 6.6.1, with our DFT code for the band gap and the permittivities, and pydefect 0.10.1 for the correction", "known_error": "Seven anion vacancies' levels were 0.5 eV from measured ones on average."}, "notes": ["In such a compound of Ti, HSE06's gap may be too wide as well as too narrow, and the levels' depths err with it.", "The remaining notes are on the crystal's structure and ground state.", "In a wide-gap oxide of Ti, V, Nb, Ta, Mo or W, the gap in r²SCAN is typically 0 to 15% below the measured edge of absorption, by our tests."], "caution": "Some of these results are doubtful; see the notes after them.", "structure": {"cell": {"a": 4.901, "b": 5.186, "c": 5.047, "beta": 97.34}, "sites": [["Zr", "2e", 0, 0.237, 0.25], ["Ti", "2f", 0.5, 0.6948, 0.25], ["O", "4g", 0.239, 0.0776, 0.5915], ["O", "4g", 0.2558, 0.4355, 0.9941]], "relaxed_in": "r²SCAN", "starting_structure": "a calculated one from the Alexandria database"}, "values": {"host_band_gap_eV": 4.74, "stable_charges": [2, 1, 0], "further_charges_may_be_stable": true, "transition_levels": [{"charges": "+2/+1", "above_valence_band_eV": 3.74, "below_conduction_band_eV": 1.01}, {"charges": "+1/0", "above_valence_band_eV": 4.18, "below_conduction_band_eV": 0.57}]}, "ground_state": {"method": "r²SCAN", "program": "our DFT code", "energy_above_hull_meV_per_atom": 5, "magnetic_order": "none"}, "notes_on_the_results": {"notes": ["Charges from +2 to 0 were calculated, in a supercell of 96 atoms whose images lie 10.4 Å apart. There, at one mean-value k-point, away from Γ, VASP relaxed seven defect structures with PBEsol, and then, with r²SCAN, the best at each charge that the defect held. A relaxation stops, often at its first step in the second functional, once it is predicted to gain under 4 meV more in the first or 8 meV in the second, and that gain is counted. One that runs out of steps may have up to 50 meV left. The size correction (after Kumagai and Oba) uses a static permittivity of 20 to 43 by axis. Of two sites it is on the one that is lowest at a charge of +2, by 0.01 eV in PBEsol. Its other charges were started only there, and on another site its levels may differ.", "VASP then ran HSE06 on three of the defect's structures and on the perfect cell, with the atoms held. Those are the states that were stable in r²SCAN or might become so, and the hybrid hasn't tested any other charge. The valence-band top is the perfect cell's highest level, moved by r²SCAN's step from its k-point to the true top, and the gap of 4.7 eV is HSE06's by our DFT code.", "As the Fermi level rises through the gap, the defect's charge goes from +2 to +1, then 0. (+2/+1) lies 3.74 eV above the valence-band top and 1.01 eV below the conduction-band bottom. (+1/0) lies 4.18 eV above the valence-band top and 0.57 eV below the conduction-band bottom. No negative state was found to be stable in the gap.", "Counting from the valence-band top, the study from r²SCAN's energies, in the same gap, has (+2/+1) at 3.68 eV; (+1/0) at 4.00 eV.", "At a charge of +2, its nearest Ti (at first 1.85 Å away) moves about 0.35 Å outwards, and its 2 nearest Zr (at first 2.12 to 2.22 Å away) move about 0.2 Å outwards. At a charge of +1, with one unpaired electron and 77% of the atoms' spin on one Ti, its nearest Ti (at first 1.85 Å away) moves about 0.15 Å outwards, and its 2 nearest Zr (at first 2.12 to 2.22 Å away) move about 0.15 Å outwards. At a charge of 0, its nearest Ti (at first 1.85 Å away) moves about 0.15 Å inwards, and its 2 nearest Zr (at first 2.12 to 2.22 Å away) move about 0.05 Å outwards.", "No run was made at a negative charge, since the search stops where PBEsol shows no level of the defect's own for more electrons, so such a state isn't ruled out."]}, "run_times": {"this_property": ["Our DFT code, r²SCAN single point (12 atoms, 90 k-points): 8 s on 4 vCPUs (AMD EPYC).", "Our DFT code, HSE06 single point with band energies (12 atoms, 40 k-points, bands at 6 k-points): 50 s on 16 vCPUs (AMD EPYC).", "Our DFT code, r²SCAN single point with band energies (12 atoms, 160 k-points, bands at 4 k-points): 12 s on 4 vCPUs (AMD EPYC).", "Our DFT code, r²SCAN DFPT Γ-point phonons, permittivity and Born charges with their ground state (12 atoms, 90 k-points, further k-points of its own for the field's response): 20 s on 16 vCPUs (AMD EPYC).", "pydefect, finite-size charge corrections, 9 runs: 3 s each on 4 vCPUs (AMD EPYC), summing to 27 s.", "Its runs, timed or not, include those on the perfect crystal, and the semilocal search for the defect's structures."]}}